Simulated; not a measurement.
{"formula": "Ba2CuAlF9", "space_group": "P2_1", "property": "magnetic ground state among collinear orders", "method": {"name": "r²SCAN+U (U = 3 eV on Cu)", "program": "dft", "known_error": "It can choose the wrong order, or give one to a crystal that really has none, and on three antiferromagnets of divalent Cu in our tests, r²SCAN with a U made the strongest coupling 1.3 to 1.9 times the measured one. Its competing phases and elements may have used one too. Put on one zero, their energies agreed within 0.13 meV per atom in nine of ten, but about one magnetic run in fifty ended in another state."}, "notes": ["The moments are spins alone, and a site's is that within a sphere whose radius is about 0.4 of its atom's shortest bond.", "A label such as F1 counts that element's sites, in the structure's order.", "In our tests on five chlorides and bromides, the gap in r²SCAN with a U was up to 1.5 eV too narrow. We have tested no fluoride, whose gap may be several eV too narrow."], "caution": "Some of these results are doubtful; see the notes after them.", "values": {"magnetic_order": "ferromagnetic", "kind_of_order_is_decided_in_this_method": false, "net_moment_μB_per_formula_unit": 1.0, "magnetisation_T": 0.064, "site_moments_μB": {"Cu": 0.8, "F1": 0.07, "F7": 0.03, "F9": 0.04}, "list_of_orders": [{"order": "spins opposed in all of the Cu–Cu pairs at 5.46 Å, all at 6.20 Å and all at 6.60 Å", "energy_meV_per_magnetic_atom": -0.6}, {"order": "spins opposed in all of the Cu–Cu pairs at 5.46 Å, all at 6.20 Å and none at 6.60 Å", "energy_meV_per_magnetic_atom": -0.6}, {"order": "spins opposed in all of the Cu–Cu pairs at 5.46 Å, half at 6.20 Å and half at 6.60 Å", "energy_meV_per_magnetic_atom": -0.5}, {"order": "spins opposed in all of the Cu–Cu pairs at 5.46 Å, none at 6.20 Å and all at 6.60 Å", "energy_meV_per_magnetic_atom": -0.5}, {"order": "parallel spins", "energy_meV_per_magnetic_atom": 0}]}, "structure": {"cell": {"a": 5.462, "b": 7.324, "c": 9.085, "beta": 91.42}, "sites": [["Ba", "2a", 0.2411, 0, 0.0579], ["Ba", "2a", 0.2451, 0.2257, 0.583], ["Cu", "2a", 0.2516, 0.5201, 0.2338], ["Al", "2a", 0.2622, 0.7064, 0.6705], ["F", "2a", 0.0133, 0.6845, 0.1725], ["F", "2a", 0.0321, 0.8895, 0.6493], ["F", "2a", 0.0221, 0.5416, 0.6737], ["F", "2a", 0.2009, 0.3569, 0.062], ["F", "2a", 0.2547, 0.6944, 0.469], ["F", "2a", 0.2848, 0.7266, 0.8626], ["F", "2a", 0.4965, 0.3856, 0.3497], ["F", "2a", 0.502, 0.0369, 0.3317], ["F", "2a", 0.4935, 0.1831, 0.8302]], "relaxed_in": "r²SCAN+U (U = 3 eV on Cu)", "starting_structure": "a calculated one from the Materials Project"}, "ground_state": {"method": "r²SCAN+U", "program": "dft", "energy_above_hull_meV_per_atom": 16}, "notes_on_the_results": {"notes": ["By their coarse meshes of k-points, the list's energies can be several meV off.", "The lowest orders that were compared lie within 1 meV per magnetic atom of each other, so in this method the crystal would order only below about 10 K, if at all, unless other pairs of spins couple more strongly.", "The magnetic order is undecided, since the lowest states are too close to rank with confidence. One of them has opposed spins and no net moment, and the values are for another.", "No state is clearly lower than this one, of those found from 11 collinear starts. The list's distances and energies, per Cu, are from rougher runs with fewer k-points, on the structure relaxed from parallel spins. With the full k-points, and relaxed only where that promised a gain, the best other state lies 0.5 meV per Cu lower. That is so slight that parallel spins are shown by convention. The gap depends on the order: in r²SCAN+U and on the same k-points, another state, with opposed spins and no net moment, has a gap that is 0.11 eV wider. In the rougher runs, an opposed order at −0.5 meV per Cu has a gap in r²SCAN+U that is 0.16 eV wider than parallel spins'. The list leaves out further states, from −0.5 up.", "The electrons with a U may settle in several states, and this is the lowest that a search found in this cell."]}}